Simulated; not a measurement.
{"formula": "Rh3Ir2", "space_group": "P2_1/m", "property": "electric field gradients and quadrupole couplings", "method": {"name": "r²SCAN", "program": "dft", "known_error": "These runs use's own PAW data, which differ from the ground state's."}, "notes": ["The gradients are for atoms at rest. Vzz is the tensor's principal value of largest size. A coupling is the size of eQVzz/h, for the isotope's tabulated quadrupole moment Q (Stone, IAEA, INDC(NDS)-0833, 2021). A site's number counts its element's sites in the structure's order.", "Spin–orbit coupling is left out, which can move the gradients at and beside Ir. In our tests it moved some heavy elements' by next to nothing, and Bi's in Bi₂Se₃ by over half."], "caution": "Some of these results are doubtful; see the notes after them.", "values": {"sites": {"Rh1": {"Vzz_1e21_V_per_m2": 0.25, "asymmetry": 0.3}, "Rh2": {"Vzz_1e21_V_per_m2": -0.23, "asymmetry": 0.62}, "Rh3": {"Vzz_1e21_V_per_m2": 0.57, "asymmetry": 0.74}, "Ir1": {"Vzz_1e21_V_per_m2": -1.66, "asymmetry": 0.36, "Vzz_axis": "at 25° to its shortest bond (to Ir)", "isotope": "191Ir", "quadrupole_coupling_size_MHz": 32.8, "highest_NQR_line_MHz": 16.8}, "Ir2": {"Vzz_1e21_V_per_m2": -1.14, "asymmetry": 0.36, "Vzz_axis": "along its bonds to Ir and Rh", "isotope": "191Ir", "quadrupole_coupling_size_MHz": 22.5, "highest_NQR_line_MHz": 11.5}}}, "structure": {"cell": {"a": 6.032, "b": 3.817, "c": 6.038, "beta": 90.05}, "sites": [["Rh", "2e", 0.0515, 0.25, 0.1486], ["Rh", "2e", 0.6479, 0.25, 0.9521], ["Rh", "2e", 0.8494, 0.25, 0.5508], ["Ir", "2e", 0.25, 0.25, 0.7477], ["Ir", "2e", 0.4516, 0.25, 0.3517]], "relaxed_in": "r²SCAN", "starting_structure": "a calculated one from the Alexandria database"}, "ground_state": {"method": "r²SCAN", "program": "dft", "energy_above_hull_meV_per_atom": 3, "magnetic_order": "none"}, "notes_on_the_results": {"notes": ["At Ir1, a coarser mesh of k-points changes the gradient by 7%.", "At Ir2, a coarser mesh of k-points changes the gradient by 9%.", "By Löwdin's projections in the DFT code, Ir1's d orbitals hold 7.82 electrons, and dxy + dx²−y² − (dxz + dyz)/2 − dz² is +0.01, with z along the axis of Vzz; Ir2's d orbitals hold 7.82 electrons, and dxy + dx²−y² − (dxz + dyz)/2 − dz² is +0.01, with z along the axis of Vzz. These counts move charge from anions to cations, so they compare only between sites with like neighbours, and to about 0.03 electron. A positive imbalance makes Vzz more positive, but uneven p orbitals, which aren't counted, often outweigh it.", "The gradient at Ir1 and Ir2 is less sure than the known error says.", "At Rh1, Rh2 and Rh3, a coarser mesh of k-points may change the gradient by up to a quarter, or by 0.04 × 10²¹ V/m² where it is small."]}, "run_times": {"this_property": ["r²SCAN single point with electric field gradients (10 atoms, 2,744 k-points): 43 s on 16 vCPUs (Intel Xeon).", "r²SCAN single point with electric field gradients on a coarser k-mesh as a check (10 atoms, 1,344 k-points): 1.7 min on 4 vCPUs (Intel Xeon).", "r²SCAN single point (10 atoms, 576 k-points): 18 s on 16 vCPUs (AMD EPYC).", "Together these used 23 vCPU-minutes."]}}